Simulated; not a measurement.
{"formula": "Bi3O2(PO4)2", "space_group": "P-1", "property": "Bader charges", "method": {"name": "r²SCAN, with Bader's analysis of the density", "program": "our DFT code", "known_error": "In our tests on over 100 crystals, our DFT code's and VASP's mean charges of an element differed by 0.01 e in the median, and by about 0.3 e at most, in perchlorates, where our DFT code's match a calculation with all the electrons."}, "notes": ["Sites are numbered by element in the order of the structure's list, and are given only where an element's atoms differ by 0.05 e or more.", "A Bader charge is not an oxidation state: in a salt it's usually smaller, and in an alloy it also counts how the atoms share the space.", "Our own script averages the atoms' charges, and gives any maximum of the density on a bond between two like atoms of a non-metal or metalloid to those atoms.", "The values leave out spin–orbit coupling.", "The remaining notes are on the crystal's structure and ground state.", "r²SCAN can choose the wrong magnetic order, or give one to a crystal that really has none."], "caution": "The crystal's structure or ground state is in some doubt; see the notes after the results.", "values": {"mean_charges_e": {"Bi": 2.15, "P": 3.87, "O": -1.42}, "charges_of_unlike_sites_e": {"Bi1": 2.14, "Bi2": 2.03, "Bi3": 2.26, "O1": -1.48, "O2": -1.16, "O3": -1.51, "O4": -1.51, "O5": -1.1, "O6": -1.44, "O7": -1.49, "O8": -1.51, "O9": -1.5, "O10": -1.49}, "mean_basin_volumes_Å3": {"Bi": 17.2, "P": 2.8, "O": 13.9}}, "structure": {"cell": {"a": 6.863, "b": 7.075, "c": 9.209, "alpha": 111.94, "beta": 106.88, "gamma": 90.74}, "sites": [["Bi", "2i", 0.1959, 0.3282, 0.4036], ["Bi", "2i", 0.2293, 0.105, 0.977], ["Bi", "2i", 0.2745, 0.7271, 0.1978], ["P", "2i", 0.2313, 0.4663, 0.7944], ["P", "2i", 0.3154, 0.8647, 0.5991], ["O", "2i", 0.0697, 0.4855, 0.6448], ["O", "2i", 0.1004, 0.9618, 0.1248], ["O", "2i", 0.1224, 0.3389, 0.8597], ["O", "2i", 0.134, 0.8832, 0.6657], ["O", "2i", 0.2134, 0.3831, 0.184], ["O", "2i", 0.2708, 0.9312, 0.4514], ["O", "2i", 0.3256, 0.6755, 0.9392], ["O", "2i", 0.3771, 0.6467, 0.5396], ["O", "2i", 0.3928, 0.3568, 0.7221], ["O", "2i", 0.504, -0.002, 0.746]], "relaxed_in": "r²SCAN", "starting_structure": "a calculated one from the Materials Project"}, "ground_state": {"method": "r²SCAN", "program": "our DFT code", "energy_above_hull_meV_per_atom": 55, "magnetic_order": "antiferromagnetic"}, "notes_on_the_results": {"notes": ["The remaining notes are on the crystal's structure and ground state.", "Learned potentials relaxed some other structures of this formula and put them higher, and DFT didn't calculate them, so one may still be lower.", "The ground state's band edges weren't searched for again with spin–orbit coupling, so its gap with that may be too wide.", "In r²SCAN, a gap as narrow as this crystal's is often half the real one, or less.", "By the formula's charges, its Bi has a partly filled s shell, so in the real crystal those ions may split into two valences, and have no moments. In our tests the lowest forms of BaBiO₃, SrBiO₃ and BiO₂ had two Bi sites and no moments."]}, "run_times": {"this_property": ["Our DFT code, r²SCAN single point with Bader charges (60 atoms, 60 k-points, spin-polarised): 2.6 min on 16 vCPUs (AMD EPYC)."]}}